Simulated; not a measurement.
{"formula": "Cu2MgSnS4", "space_group": "I-42m", "property": "point defect", "of": {"defect": "Sn on Mg's site"}, "method": {"name": "HSE06 supercell at one k-point, with the atoms held where r²SCAN left them after a search in PBEsol, and corrected for its size", "program": "VASP 6.6.1, with our DFT code for the band gap and the permittivities, and pydefect 0.10.1 for the correction"}, "notes": ["Charges from +2 to 0 were calculated, in a supercell of 48 atoms whose images lie 10.3 Å apart. There, at one mean-value k-point, away from Γ, VASP relaxed eleven defect structures with PBEsol, and then, with r²SCAN, the best at each charge that the defect held. A relaxation stops, often at its first step in the second functional, once it is predicted to gain under 4 meV more in the first or 8 meV in the second, and that gain is counted. One that runs out of steps may have up to 50 meV left. The size correction (after Kumagai and Oba) uses a static permittivity of 9.9 to 10.2 by axis.", "Only the nearest neighbours are listed, so longer bonds may be left out.", "The remaining notes are on the crystal's structure and ground state.", "r²SCAN puts Cu's and Ag's filled d levels too high, so such a compound's gap is typically 0.6 to 1.1 eV too narrow, and can close."], "caution": "Some of these results are doubtful; see the notes after them.", "values": {"host_band_gap_eV": 1.48, "stable_charges": [2, 1, 0], "further_charges_may_be_stable": true, "transition_levels": [{"charges": "+2/+1", "above_valence_band_eV": 0.48, "below_conduction_band_eV": 1.0}, {"charges": "+1/0", "above_valence_band_eV": 0.69, "below_conduction_band_eV": 0.79}]}, "structure": {"cell": {"a": 5.523, "c": 10.813}, "sites": [["Cu", "4d", 0, 0.5, 0.25], ["Mg", "2a", 0, 0, 0], ["Sn", "2b", 0, 0, 0.5], ["S", "8i", 0.2484, 0.2484, 0.3641]], "relaxed_in": "r²SCAN", "starting_structure": "a calculated one, made by putting other elements into a structure from the Materials Project or the Crystallography Open Database and relaxing it with the learned potential PET-OMat"}, "ground_state": {"method": "r²SCAN", "program": "our DFT code", "energy_above_hull_meV_per_atom": 19, "magnetic_order": "none"}, "notes_on_the_results": {"notes": ["VASP then ran HSE06 on three of the defect's structures and on the perfect cell, with the atoms held. Those are the states that were stable in r²SCAN or might become so, and the hybrid hasn't tested any other charge. The valence-band top is the perfect cell's highest level, moved by r²SCAN's step from its k-point to the true top, and the gap of 1.5 eV is HSE06's by our DFT code. These values leave out spin–orbit coupling, which narrows the ground state's gap by 0.03 eV.", "As the Fermi level rises through the gap, the defect's charge goes from +2 to +1, then 0. (+2/+1) lies 0.48 eV above the valence-band top and 1.00 eV below the conduction-band bottom. (+1/0) lies 0.69 eV above the valence-band top and 0.79 eV below the conduction-band bottom. No negative state was found to be stable in the gap.", "Counting from the valence-band top, the study from r²SCAN's energies, in the same gap, has (+2/+1) at 0.57 eV; (+1/0) at 0.84 eV.", "At a charge of +2, it has 4 S at 2.49 Å, where Mg had 4 S at 2.45 Å. At a charge of +1, with one unpaired electron and 82% of the atoms' spin on one Sn and four S, it has 4 S at 2.61 Å, where Mg had 4 S at 2.45 Å. At a charge of 0, it has 4 S at 2.71 to 2.75 Å, where Mg had 4 S at 2.45 Å, and lies 0.3 Å off the site.", "No run was made at a negative charge, since the search stops where PBEsol shows no level of the defect's own for more electrons, so such a state isn't ruled out.", "The charge +1 is stable by only 0.10 eV, which is within this method's error, so it may not be stable at all."], "on_the_method": {"known_error": "This sort of defect wasn't checked systematically, but donors' levels deeper than 0.1 eV were 0.3 eV from measured ones on average, and anion vacancies' 0.5 eV."}}, "run_times": {"this_property": ["Our DFT code, HSE06 single point with band energies (8 atoms, 5×5×5 k-mesh, bands at 1 k-point): 47 s on 16 vCPUs (AMD EPYC).", "Our DFT code, r²SCAN single point with band energies (8 atoms, 147 k-points, bands at 4 k-points): 9 s on 4 vCPUs (AMD EPYC).", "Our DFT code, r²SCAN DFPT Γ-point phonons, permittivity and Born charges with their ground state (8 atoms, 245 k-points, 980-point k-mesh for the density and further k-points of its own for the field's response): 80 s on 16 vCPUs (AMD EPYC).", "pydefect, finite-size charge corrections, 10 runs: 1 to 2 s each on 4 vCPUs (Intel Xeon), summing to 16 s.", "Its runs, timed or not, include those on the perfect crystal, and the semilocal search for the defect's structures."]}}